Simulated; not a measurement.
{"formula": "Ba2BiAlSe5", "space_group": "Cmc2_1", "property": "large polarons", "method": {"name": "r²SCAN+rVV10, by Fröhlich's model and Feynman's solution of it, from the band masses, the Born charges and the vibrations at Γ, with the response to a field in r²SCAN", "program": "dft", "known_error": "In our tests on six simple semiconductors and halides, the electrons' coupling lay within 20% of the value that follows from measurements in five (listed by Devreese, arXiv:cond-mat/0004497) and was half of it in CuCl (whose measured phonon we took from memory), and holes, edges of d or f bands and compounds of Pb, Bi or Po weren't tested."}, "notes": ["Spin–orbit coupling is left out. Where an edge is made of the levels of Bi or Se, other than s levels, it can change that carrier's mass severalfold, and the other values change with the mass.", "Masses are in electron masses, at the polar phonons' energy from each band edge, and α is the Fröhlich coupling. The model leaves out short-range forces, which can trap a carrier whatever its α.", "Here k is in the reciprocal vectors of the cell that is given.", "The remaining notes are on the crystal's structure and ground state.", "Without spin–orbit coupling, the gap in r²SCAN+rVV10 of a compound of Pb, Bi or Po can be far wider than the real one, as it is in PbTe and Bi₂Te₃.", "With spin–orbit coupling a gap in r²SCAN+rVV10 is usually too narrow, so it needn't be nearer the real one than the gap without."], "values": {"electron_frohlich_coupling": 2.03, "electron_polaron_binding_meV": 39, "electron_polaron_mass_m_e": 0.74, "hole_frohlich_coupling": 2.61, "hole_polaron_binding_meV": 51, "hole_polaron_mass_m_e": 1.6, "mean_longitudinal_polar_phonon_meV": 19}, "structure": {"cell": {"a": 4.224, "b": 18.726, "c": 13.491}, "sites": [["Ba", "4a", 0, 0.1154, 0], ["Ba", "4a", 0, 0.1285, 0.3563], ["Bi", "4a", 0, 0.2039, 0.6538], ["Al", "4a", 0, 0.4461, 0.2657], ["Se", "4a", 0, 0.0299, 0.6722], ["Se", "4a", 0, 0.2911, 0.0091], ["Se", "4a", 0, 0.321, 0.3117], ["Se", "4a", 0, 0.3488, 0.6764], ["Se", "4a", 0, 0.4944, 0.9188]], "relaxed_in": "r²SCAN+rVV10", "starting_structure": "a calculated one from the Alexandria database"}, "ground_state": {"method": "r²SCAN+rVV10", "program": "dft", "energy_above_hull_meV_per_atom": 0, "magnetic_order": "none"}, "notes_on_the_results": {"notes": ["ε∞ is 6.76 and ε₀ is 19.6, and 1/ε∞ − 1/ε₀, as a mean over directions, is 0.0957. The longitudinal polar modes that screen most lie between 10 and 34 meV. One mean stands for them only roughly.", "Electrons, at Γ: the conductivity mass is 0.42, and α uses ⟨√m⟩² = 0.58. Summed over the polar modes, α is 2.03, and with a mean phonon of 19 meV the length √(ħ/2mω) is 18.8 Å. The polaron is bound by 38.7 meV, and its mass is 0.74. With the band's anisotropy, the coupling is taken to add to the polaron's mass as α = 2.75 would in a round band. By direction and band, the masses run from about 0.19 to 2.8 or more, so one mass stands for them only roughly.", "Holes, at a point near k = (0.23, 0.92, 0): the conductivity mass is 0.94, and α uses ⟨√m⟩² = 0.96. Summed over the polar modes, α is 2.61, and with a mean phonon of 19 meV the length √(ħ/2mω) is 14.5 Å. The polaron is bound by 50.7 meV, and its mass is 1.6."]}, "run_times": {"this_property": ["r²SCAN+rVV10 finite-difference Γ-point phonons with their ground state (18 atoms, 40 k-points): 4.5 min on 16 vCPUs (Intel Xeon).", "r²SCAN DFPT permittivity and Born charges with their ground state (18 atoms, 40 k-points, further k-points of its own for the field's response): 81 s on 16 vCPUs (AMD EPYC).", "r²SCAN+rVV10 single point with band energies, 2 runs (18 atoms, 20 k-points): 33 s (bands at 56 k-points) and 1.8 min (bands at 197 k-points) on 16 vCPUs.", "r²SCAN+rVV10 single point with band energies (18 atoms, 20 k-points, bands at 1 k-point): 18 s on 4 vCPUs (Intel Xeon).", "Together these used 2.2 vCPU-hours."]}}